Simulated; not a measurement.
{"formula": "CrO2Cl2", "space_group": "P2_1", "property": "electric field gradients and quadrupole couplings", "method": {"name": "r²SCAN+rVV10", "program": "dft", "known_error": "In our tests on 74 crystals, 83 quadrupole couplings of various elements lay typically 10% from the measured ones, and within 25% four times in five, though small ones can be far off."}, "notes": ["The gradients are for atoms at rest. Vzz is the tensor's principal value of largest size. A coupling is the size of eQVzz/h, for the isotope's tabulated quadrupole moment Q (Stone, IAEA, INDC(NDS)-0833, 2021). A site's number counts its element's sites in the structure's order.", "The remaining notes are on the crystal's structure and ground state.", "In a crystal of molecules, the gap in r²SCAN+rVV10 was typically 35 to 45% narrower than by G₀W₀ in our tests."], "values": {"sites": {"Cr": {"Vzz_1e21_V_per_m2": -5.27, "asymmetry": 0.27, "isotope": "53Cr", "quadrupole_coupling_size_MHz": 19.1, "highest_NQR_line_MHz": 9.67}, "Cl1": {"Vzz_1e21_V_per_m2": 14.5, "asymmetry": 0.55, "Vzz_axis": "towards a neighbouring Cr", "isotope": "35Cl", "quadrupole_coupling_size_MHz": 28.6, "highest_NQR_line_MHz": 15.0}, "Cl2": {"Vzz_1e21_V_per_m2": 14.4, "asymmetry": 0.58, "Vzz_axis": "towards a neighbouring Cr", "isotope": "35Cl", "quadrupole_coupling_size_MHz": 28.4, "highest_NQR_line_MHz": 15.0}, "O1": {"Vzz_1e21_V_per_m2": -6.33, "asymmetry": 0.53, "isotope": "17O", "quadrupole_coupling_size_MHz": 3.92, "highest_NQR_line_MHz": 1.12}, "O2": {"Vzz_1e21_V_per_m2": -6.43, "asymmetry": 0.54, "isotope": "17O", "quadrupole_coupling_size_MHz": 3.98, "highest_NQR_line_MHz": 1.14}}}, "structure": {"cell": {"a": 6.306, "b": 4.817, "c": 7.039, "beta": 106.79}, "sites": [["Cr", "2a", 0.1559, 0, 0.2714], ["Cl", "2a", 0.2885, 0.1279, 0.5687], ["Cl", "2a", 0.3569, 0.133, 0.097], ["O", "2a", 0.0824, 0.6194, 0.8135], ["O", "2a", 0.144, 0.6766, 0.2647]], "relaxed_in": "r²SCAN+rVV10", "starting_structure": "a calculated one from the Materials Project"}, "ground_state": {"method": "r²SCAN+rVV10", "program": "dft", "energy_above_hull_meV_per_atom": 94, "magnetic_order": "none"}, "notes_on_the_results": {"notes": ["By Löwdin's projections, Cl1's p orbital along the axis of Vzz holds 1.59 electrons, and the two across it 1.83 each on average; Cl2's p orbital along the axis of Vzz holds 1.59 electrons, and the two across it 1.83 each on average. These counts move charge from anions to cations, so they compare only between sites with like neighbours, and to about 0.03 electron. In our tests such counts followed large changes of a gradient, but not always those of about 10%."]}, "run_times": {"this_property": ["r²SCAN+rVV10 single point with electric field gradients (10 atoms, 200 k-points): 12 s on 16 vCPUs (AMD EPYC).", "r²SCAN+rVV10 single point (10 atoms, 200 k-points): 13 s on 16 vCPUs (Intel Xeon).", "Together these used 6.7 vCPU-minutes."]}}